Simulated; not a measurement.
{"formula": "InGaS3", "space_group": "Cmc2_1", "property": "Seebeck coefficient against doping and temperature", "of": {"carriers": "holes"}, "method": {"name": "Boltzmann equation at a constant relaxation time, on HSE06's bands with spin–orbit coupling, as our own script fitted them to its levels and r²SCAN's", "program": "The DFT code and BoltzTraP2 26.3.1", "known_error": "In our only tests with gaps over 1 eV in r²SCAN, on three oxides and TiCoSb, whose gaps reach 2.2 eV, it fell short of all 14 measured coefficients, typically by a third. Our checks add no k-points between the lines that a note describes, so a value can occasionally be off by several times what they show, above all where many bands cross near an edge, as in a supercell."}, "notes": ["Each mass is that of one parabolic band with as many holes and the same conductivity or Seebeck coefficient.", "The values without an axis are for grains of all orientations side by side.", "While one sign of carrier conducts, the coefficient depends on how the relaxation time changes with energy, and not on its length. The second set of values has scattering in proportion to the density of states, which in doped crystals missed measurements by more, nearly always falling short, and sometimes had the wrong sign.", "Doping only moves the Fermi level in the static crystal's bands, which is crude at 10²¹ per cm³. Phonon drag and polarons are left out, and whether the crystal can be so doped or so heated isn't calculated.", "The remaining notes are on the crystal's structure and ground state.", "The gap in r²SCAN+rVV10 is typically 20 to 30% too narrow, by our tests."], "caution": "Some of these results are doubtful; see the notes after them.", "values": {"net_doping_per_cm3": [1e+18, 1e+19, 1e+20, 1e+21], "seebeck_coefficient_microvolt_per_K": {"300 K": [644, 446, 254, 90], "600 K": [738, 540, 344, 161], "900 K": [793, 595, 397, 208]}, "seebeck_coefficient_with_scattering_by_density_of_states_microvolt_per_K": {"300 K": [563, 367, 184, 41], "600 K": [670, 472, 277, 102], "900 K": [732, 533, 336, 152]}, "seebeck_coefficient_by_axis_microvolt_per_K": {"a": {"300 K": [646, 448, 256, 92], "600 K": [748, 549, 353, 174], "900 K": [807, 609, 411, 222]}, "b": {"300 K": [644, 446, 254, 90], "600 K": [734, 536, 340, 155], "900 K": [786, 587, 390, 198]}, "c": {"300 K": [641, 443, 251, 87], "600 K": [734, 536, 339, 156], "900 K": [791, 592, 395, 206]}}, "conductivity_over_relaxation_time_1e18_per_ohm_m_s": {"300 K": [0.03, 0.3, 2.9, 23], "600 K": [0.022, 0.22, 2.2, 19], "900 K": [0.018, 0.18, 1.7, 16]}, "conductivity_over_relaxation_time_by_axis_1e18_per_ohm_m_s": {"a": {"300 K": [0.027, 0.27, 2.6, 21], "600 K": [0.021, 0.21, 2.0, 18], "900 K": [0.017, 0.17, 1.7, 16]}, "b": {"300 K": [0.05, 0.5, 4.9, 39], "600 K": [0.037, 0.37, 3.6, 31], "900 K": [0.028, 0.28, 2.8, 25]}, "c": {"300 K": [0.013, 0.13, 1.2, 9.5], "600 K": [0.0091, 0.09, 0.89, 7.5], "900 K": [0.007, 0.07, 0.7, 6.3]}}, "fermi_level_below_the_valence_band_top_eV": {"300 K": [-0.12, -0.06, 0.0, 0.1], "600 K": [-0.32, -0.2, -0.08, 0.06], "900 K": [-0.54, -0.36, -0.18, 0.02]}, "conductivity_mass_in_electron_masses": {"300 K": [0.94, 0.94, 0.97, 1.2], "600 K": [1.3, 1.3, 1.3, 1.5], "900 K": [1.6, 1.6, 1.6, 1.8]}, "seebeck_mass_in_electron_masses": {"300 K": [3.2, 3.2, 3.3, 3.2], "600 K": [3.3, 3.3, 3.3, 3.4], "900 K": [3.4, 3.4, 3.4, 3.4]}, "highest_power_factor_over_relaxation_time_1e10_W_per_m_K2_s": {"300 K": 24, "600 K": 49, "900 K": 68}, "doping_at_that_power_factor_per_cm3": {"300 K": 4e+20, "600 K": 9e+20, "900 K": 1e+21}, "seebeck_coefficient_at_that_power_factor_microvolt_per_K": {"300 K": 158, "600 K": 166, "900 K": 208}, "gap_of_these_bands_eV": 2.76}, "structure": {"cell": {"a": 3.763, "b": 19.235, "c": 6.157}, "sites": [["In", "4a", 0, 0.1667, 0], ["Ga", "4a", 0, 0.3856, 0.0555], ["S", "4a", 0, 0.0646, 0.7064], ["S", "4a", 0, 0.2797, 0.2402], ["S", "4a", 0, 0.3969, 0.6948]], "relaxed_in": "r²SCAN+rVV10", "starting_structure": "a calculated one from the Materials Project"}, "ground_state": {"method": "r²SCAN+rVV10", "program": "dft", "energy_above_hull_meV_per_atom": 0, "magnetic_order": "none"}, "notes_on_the_results": {"notes": ["The bands are r²SCAN's, corrected by a fit to HSE06's own levels at 42 k-points. Near the edges the fit misses a point that is left out of it by about 6 meV, on average.", "The bands have a gap of 2.76 eV, against a gap of 2.27 eV in r²SCAN with spin–orbit coupling.", "Within 0.3 eV of their top, the valence bands have maxima at a point near k = (0.16, 0.47, 0) (4 valleys, with one spin), at a point near k = (0.16, 0.47, 0) (4 valleys, with one spin, 0.01 eV lower), at the zone-boundary point k = (0, 0, 0.5) (one valley, 0.13 eV lower), at a point near k = (0, 0, 0.28) (2 valleys, 0.19 eV lower) and further off at other points. Here k is in the reciprocal axes of the conventional cell. Valleys with a barrier of under 15 meV between them count as one. Where the coupling parts the spins, a valley that is named for a point may lie beside it. Where two bands cross, the interpolation can make the crossing look like a valley.", "The sums count the calculated bands' states within 1.2 eV of the band edges, with BoltzTraP2's limit on the Fermi function's argument (fd._FD_XMAX) set to 60. For the second set, our script finds the mean squared velocity at each energy in bins of 0.005 meV, on up to eight randomly shifted k-meshes.", "BoltzTraP2 interpolated the bands from 592 k-points that symmetry leaves distinct, and misses further points near the edges by about 2 meV. The crystal's lattice planes lie up to 9.6 Å apart, so each k-point near a band edge was put on a line of 16 across the zone, at right angles to those planes. As a check, the sums were repeated with lines of half as many, and with a Fourier series that is smoother from one line to the next, each time with other random shifts. That changes the given tables of Seebeck coefficients and conductivities by 5% or less, with a coefficient's size taken as at least 86 μV/K and at most 500.", "The highest power factor is sought among the dopings of 10¹⁷ to 10²¹ per cm³ that give the coefficient the carriers' own sign, and leave the Fermi level within 0.5 eV of the gap. At 900 K it is still rising at one of those limits."]}, "run_times": {"this_property": ["r²SCAN single point, 2 runs (10 atoms): 9 s (40 k-points) and 22 s (200 k-points) on 4 vCPUs (AMD EPYC).", "r²SCAN single point with band energies, 2 runs (10 atoms, 40 k-points): 12 s (bands at 14 k-points) and 25 s (bands at 63 k-points) on 4 vCPUs (AMD EPYC).", "r²SCAN+SOC single point with band energies, 9 runs (10 atoms, 40 k-points): from 11 s (bands at 12 k-points) to 2.6 min (bands at 130 k-points) on 16 vCPUs, summing to 9.1 min.", "r²SCAN+SOC single point with band energies (10 atoms, 40 k-points, bands at 4 k-points): 25 s on 4 vCPUs (AMD EPYC).", "Gaussian-process model of a hybrid's correction to the bands, 3 runs: 1 to 3 s each on 4 vCPUs (AMD EPYC), summing to 6 s.", "HSE06+SOC single point with band energies, 2 runs (10 atoms, 36 k-points, light settings): 2.9 min (bands at 12 k-points) and 4.2 min (bands at 18 k-points) on 16 vCPUs (AMD EPYC).", "BoltzTraP2, band interpolation and Boltzmann transport, 3 runs (10 atoms, 20 bands): from 27 s to 29 s (both of those: 592 irreducible k-points) on 4 vCPUs (AMD EPYC), summing to 85 s.", "BoltzTraP2, band interpolation and search for valleys (10 atoms, 20 bands, 209 irreducible k-points): 7 s on 4 vCPUs (AMD EPYC).", "Together these used 4.5 vCPU-hours."]}}